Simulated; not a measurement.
{"formula": "SrZrO3", "space_group": "Cmcm", "property": "lattice thermal conductivity", "of": {"temperature_K": 300}, "method": {"name": "harmonic phonons by finite displacements in r²SCAN", "program": "Our DFT code for the forces and phonopy 4.13 for the interpolation, with our own scripts for the force constants and sums", "known_error": "In our tests of r²SCAN, 11 of 136 crystals with a measured structure had an imaginary mode, and in 7 crystals whose lowest mode was at 20i to 73i cm⁻¹, VASP's lay within 9 cm⁻¹ of it."}, "notes": ["The remaining notes are on the crystal's structure and ground state.", "A real form can lie above another if it is made at high pressure or temperature. DFT can also misrank two forms, as r²SCAN puts rutile above anatase, and hcp Co above bcc.", "The gap in r²SCAN is typically 20 to 30% too narrow, by our tests."], "caution": "Some of these results are doubtful; see the notes after them.", "structure": {"cell": {"a": 8.176, "b": 8.267, "c": 8.24}, "sites": [["Sr", "4c", 0, 0.0063, 0.25], ["Sr", "4c", 0, 0.5116, 0.25], ["Zr", "8d", 0.25, 0.25, 0], ["O", "8e", 0.2088, 0, 0], ["O", "8f", 0, 0.2882, 0.0443], ["O", "8g", 0.2036, 0.7453, 0.25]], "relaxed_in": "r²SCAN", "starting_structure": "a calculated one from the Materials Project"}, "values": {"conductivity_W_per_m_K": null}, "ground_state": {"method": "r²SCAN", "program": "our DFT code", "energy_above_hull_meV_per_atom": 7, "magnetic_order": "none"}, "notes_on_the_results": {"notes": ["No conductivity was calculated, since the Boltzmann equation needs every phonon to be real.", "There are imaginary modes at 1 of the 6 wavevectors that were calculated. The lowest calculated mode is 82i cm⁻¹ at Γ. It has 78% of its kinetic energy on O and 22% on Sr. O moves furthest. So the crystal would distort at 0 K, unless zero-point motion prevents it. Heat can make such a structure stable, which harmonic phonons can't show.", "The remaining notes are on the crystal's structure and ground state.", "The crystal lies 7 meV per atom above another structure of this formula, a measured one (COD 1528398) in space group Pnma."]}, "run_times": {"this_property": ["Our DFT code, r²SCAN single point, 23 runs (20 atoms, 32 k-points): 14 to 20 s each on 4 vCPUs (AMD EPYC), summing to 6.7 min.", "Our DFT code, r²SCAN single point, 60 runs (40 atoms, 16 k-points): 12 to 18 s each on 16 vCPUs (AMD EPYC), summing to 15 min.", "Our DFT code, r²SCAN DFPT permittivity and Born charges with their ground state (20 atoms, 32 k-points, further k-points of its own for the field's response): 16 s on 16 vCPUs (AMD EPYC).", "phonopy, phonon spectrum and thermal properties from given force constants (20 atoms): 4 s on 4 vCPUs (AMD EPYC).", "phonopy, phonon density of states from given force constants (20 atoms): 2 s on 4 vCPUs (AMD EPYC).", "Together these used 4.5 vCPU-hours."]}}